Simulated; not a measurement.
{"material": "amorphous Ba₀.₈Nb₀.₂O₁.₃ on Si", "family": "amorphous insulators on silicon, germanium and other cubic channels", "design": {"channel": "Si", "host": "Ba", "guest": "Nb", "share": 0.2, "nitrogen": 0}, "what": "one cell of amorphous Ba₀.₈Nb₀.₂O₁.₃", "formula": "Ba32Nb8O52", "method": "Quenched from the melt with the learned potential PET-MAD, which also gave the vibrations, and relaxed with its cell in r²SCAN (our DFT code). The gap with vibrations is from one snapshot, so its difference from the gap at rest is noisy. A gap is at Γ. It passes over one filled level for every 20 anions, and up to as many empty ones that are spread over fewer than ten atoms. Our DFT code is version 0.2.0, and VASP is version 6.6.1, in our patched build r10. PET-MAD gives forces in two ways, as the gradient of its energy and by a quicker direct prediction, which needn't agree with it. This cell was quenched with the gradient, and the glasses in the method's own check against measurements with the direct forces. The optical permittivity is from r²SCAN in VASP.", "check_against_measurements": {"summary": "This method failed its check, against internal photoemission from one group on 12 channels and photoemission from seven groups on silicon. Between channels, a change in the insulator's conduction edge over the channel's valence edge was 0.68 eV off (root mean square), where 0.5 was allowed and predicting no change gives 0.70. A change of insulator was 0.69 eV off for electrons, against 0.64, and 0.87 for holes, against 0.92. Without silica, both were about twice as far off as predicting no change. Against internal photoemission, the conduction edges of insulators other than silica lay 0.5 eV too low on silicon, on average, and 0.5 eV too high on germanium. Barriers for holes were 0.7 eV too high on average, and Al₂O₃'s and HfO₂'s on silicon 0.9 to 2.3 eV too high. Nine of the alloy channels weren't compared, SiGe among them. The channel's gap, which the barrier for electrons subtracts, is unchecked, as are the density, the permittivity and the bonds.", "properties": {}}, "caveats": ["By our own rule, a cell is partly crystallised if its cations' strongest Bragg peak is over half a perfect crystal's. Glassy ones have 0.15 to 0.4 of it, and some lie between.", "The hybrid's gaps of these glasses can miss those of real films by about 2 eV either way. Silica's is 9.9 eV against a measured 8.9 (Afanas'ev and Stesmans, 2000)."], "quench_ps": 13.8, "partly_crystallised": false, "density_g_cm3": 4.923, "optical_permittivity_zz": 3.353, "gap_ev": {"r2scan": 3.031, "hse06": 3.901, "dielectric_dependent_pbe0": 5.014, "dielectric_dependent_pbe0_with_vibrations": 4.561}, "cations": {"Ba": {"anions_around": 5.625, "median_bond_angstrom": 2.737}, "Nb": {"anions_around": 4.375, "median_bond_angstrom": 1.867}}, "largest_force_left_ev_angstrom": 0.034, "structure_from_learned_potential": {"lattice_angstrom": [[12.678, 0.0, 0.0], [0.0, 12.678, 0.0], [0.0, 0.0, 12.678]], "sites_fractional": [["Ba", 0.8454, 0.8466, 0.8553], ["O", 0.5618, 0.4133, 0.0458], ["O", 0.6019, 0.4926, 0.7159], ["Ba", 0.0594, 0.089, 0.3856], ["Ba", 0.5033, 0.2537, 0.1568], ["O", 0.887, 0.5398, 0.0526], ["Ba", 0.2544, 0.3921, 0.0584], ["O", 0.0211, 0.2921, 0.3996], ["O", 0.6559, 0.306, 0.5778], ["O", 0.9972, 0.9394, 0.504], ["Nb", 0.3685, 0.1276, 0.5661], ["Ba", 0.2358, 0.6001, 0.3338], ["Nb", 0.0112, 0.3489, 0.2586], ["O", 0.3995, 0.1964, 0.6912], ["Ba", 0.4894, 0.9816, 0.3437], ["Ba", 0.5264, 0.3863, 0.4163], ["O", 0.4726, 0.7355, 0.0154], ["Ba", 0.4075, 0.0493, 0.9822], ["Ba", 0.2222, 0.2458, 0.8088], ["O", 0.7889, 0.4967, 0.5662], ["O", 0.1116, 0.0671, 0.8372], ["Ba", 0.7418, 0.4296, 0.1637], ["O", 0.3517, 0.2345, 0.9618], ["O", 0.1179, 0.244, 0.2144], ["O", 0.8952, 0.4392, 0.3134], ["O", 0.9954, 0.7672, 0.7128], ["O", 0.4291, 0.9932, 0.5726], ["Ba", 0.9943, 0.8804, 0.1508], ["Ba", 0.3159, 0.6667, 0.9044], ["Ba", 0.8087, 0.9256, 0.4043], ["Ba", 0.0784, 0.6192, 0.1093], ["Nb", 0.1521, 0.9482, 0.9142], ["O", 0.7921, 0.3688, 0.7723], ["O", 0.4906, 0.752, 0.2964], ["Ba", 0.0319, 0.1687, 0.0444], ["O", 0.1111, 0.4595, 0.2408], ["O", 0.664, 0.9809, 0.2805], ["Ba", 0.9435, 0.44, 0.8891], ["Ba", 0.3137, 0.822, 0.1416], ["Ba", 0.5079, 0.3332, 0.8677], ["O", 0.2271, 0.1347, 0.5322], ["O", 0.0699, 0.6324, 0.4545], ["O", 0.6584, 0.2848, 0.29], ["Ba", 0.6421, 0.0974, 0.6], ["O", 0.0994, 0.3238, 0.9423], ["O", 0.4357, 0.1896, 0.4496], ["O", 0.8156, 0.1046, 0.5099], ["O", 0.5189, 0.6191, 0.4984], ["O", 0.9, 0.7006, 0.1893], ["Ba", 0.6898, 0.6976, 0.6361], ["Ba", 0.4734, 0.5622, 0.1456], ["Nb", 0.8131, 0.6731, 0.0616], ["O", 0.4363, 0.9914, 0.1598], ["O", 0.6237, 0.9591, 0.9151], ["O", 0.9123, 0.2926, 0.1591], ["O", 0.8129, 0.8253, 0.0478], ["O", 0.6801, 0.6409, 0.1085], ["Ba", 0.1233, 0.8008, 0.5329], ["Ba", 0.5027, 0.8896, 0.7534], ["Ba", 0.7685, 0.1224, 0.1891], ["Ba", 0.0751, 0.4577, 0.5357], ["Nb", 0.7, 0.0862, 0.9147], ["O", 0.0948, 0.6287, 0.9021], ["O", 0.1549, 0.7716, 0.241], ["O", 0.7887, 0.6671, 0.9063], ["O", 0.2855, 0.8935, 0.8782], ["O", 0.7187, 0.8978, 0.6634], ["O", 0.2789, 0.6001, 0.0995], ["O", 0.829, 0.0734, 0.9826], ["O", 0.3928, 0.3882, 0.252], ["O", 0.9248, 0.0269, 0.26], ["Ba", 0.3911, 0.5523, 0.6555], ["Ba", 0.6099, 0.8534, 0.108], ["Ba", 0.8067, 0.2915, 0.4327], ["Nb", 0.5829, 0.6696, 0.3791], ["O", 0.208, 0.6697, 0.6981], ["O", 0.719, 0.129, 0.7779], ["O", 0.514, 0.7086, 0.7418], ["O", 0.6174, 0.5461, 0.3107], ["O", 0.1738, 0.9949, 0.051], ["O", 0.0406, 0.8575, 0.935], ["Ba", 0.8877, 0.6236, 0.3741], ["Ba", 0.5909, 0.6036, 0.9026], ["O", 0.2694, 0.457, 0.4916], ["Ba", 0.2589, 0.3016, 0.3675], ["Nb", 0.7131, 0.4148, 0.6617], ["Ba", 0.9119, 0.0202, 0.655], ["Nb", 0.0759, 0.6525, 0.7595], ["O", 0.7058, 0.7358, 0.4267], ["O", 0.3763, 0.4826, 0.8476], ["O", 0.0197, 0.525, 0.7165], ["O", 0.6113, 0.1726, 0.9924]]}, "structure_after_r2scan": {"lattice_angstrom": [[12.463, -0.126, -0.475], [-0.126, 13.06, 0.08], [-0.475, 0.08, 12.391]], "sites_fractional": [["Ba", 0.8521, 0.8931, 0.8812], ["O", 0.5605, 0.4077, 0.0586], ["O", 0.6548, 0.5183, 0.5961], ["Ba", 0.0459, 0.0975, 0.3858], ["Ba", 0.4934, 0.264, 0.1675], ["O", 0.8801, 0.5518, 0.0384], ["Ba", 0.2298, 0.3709, 0.0898], ["O", 0.0463, 0.3044, 0.4223], ["O", 0.6762, 0.2975, 0.5919], ["O", 0.0055, 0.8948, 0.4284], ["Nb", 0.3733, 0.1013, 0.5953], ["Ba", 0.2642, 0.5681, 0.3306], ["Nb", 0.0142, 0.3561, 0.2753], ["O", 0.359, 0.1339, 0.7391], ["Ba", 0.4727, 0.9455, 0.3366], ["Ba", 0.5447, 0.3898, 0.4292], ["O", 0.4562, 0.7276, 0.974], ["Ba", 0.3887, 0.0603, 0.977], ["Ba", 0.1858, 0.2128, 0.8341], ["O", 0.8742, 0.4155, 0.649], ["O", 0.0564, 0.0419, 0.8056], ["Ba", 0.7485, 0.4379, 0.1718], ["O", 0.3458, 0.2473, 0.9819], ["O", 0.1175, 0.2516, 0.2314], ["O", 0.9067, 0.4431, 0.3391], ["O", 0.0479, 0.8359, 0.7734], ["O", 0.462, 0.9878, 0.5874], ["Ba", 0.9943, 0.8725, 0.1954], ["Ba", 0.2994, 0.6159, 0.8886], ["Ba", 0.7984, 0.9181, 0.4088], ["Ba", 0.0756, 0.6243, 0.1063], ["Nb", 0.132, 0.9462, 0.8984], ["O", 0.7107, 0.4208, 0.8145], ["O", 0.5145, 0.7467, 0.2647], ["Ba", 0.0062, 0.1629, 0.0637], ["O", 0.1014, 0.4622, 0.2257], ["O", 0.649, 0.9791, 0.2848], ["Ba", 0.9344, 0.4526, 0.8775], ["Ba", 0.302, 0.8053, 0.0989], ["Ba", 0.5036, 0.3206, 0.8734], ["O", 0.2405, 0.0843, 0.5176], ["O", 0.0906, 0.6202, 0.43], ["O", 0.6645, 0.293, 0.3046], ["Ba", 0.6689, 0.0846, 0.6076], ["O", 0.0742, 0.3234, 0.9408], ["O", 0.4391, 0.2051, 0.5194], ["O", 0.8542, 0.0971, 0.4871], ["O", 0.4656, 0.6159, 0.4422], ["O", 0.9022, 0.6909, 0.1942], ["Ba", 0.7291, 0.7213, 0.6616], ["Ba", 0.4768, 0.5598, 0.1333], ["Nb", 0.8102, 0.6831, 0.0545], ["O", 0.4206, 0.9556, 0.1462], ["O", 0.6152, 0.9585, 0.904], ["O", 0.903, 0.2966, 0.1821], ["O", 0.8095, 0.8316, 0.0671], ["O", 0.6748, 0.6445, 0.0893], ["Ba", 0.1664, 0.7922, 0.4544], ["Ba", 0.4601, 0.8566, 0.7872], ["Ba", 0.7521, 0.1298, 0.2064], ["Ba", 0.0817, 0.4799, 0.5547], ["Nb", 0.6721, 0.0915, 0.9204], ["O", 0.0722, 0.6154, 0.8677], ["O", 0.1876, 0.7693, 0.2543], ["O", 0.7923, 0.7015, 0.897], ["O", 0.2676, 0.8938, 0.8778], ["O", 0.7822, 0.9192, 0.6607], ["O", 0.2726, 0.5759, 0.0856], ["O", 0.8149, 0.084, 0.9699], ["O", 0.3848, 0.39, 0.2717], ["O", 0.9338, 0.0511, 0.224], ["Ba", 0.4045, 0.566, 0.6309], ["Ba", 0.6012, 0.8498, 0.0987], ["Ba", 0.8303, 0.2882, 0.4557], ["Nb", 0.5817, 0.666, 0.3736], ["O", 0.1919, 0.6722, 0.6823], ["O", 0.6476, 0.1623, 0.7934], ["O", 0.5374, 0.7072, 0.7213], ["O", 0.6366, 0.5519, 0.3142], ["O", 0.1814, 0.0543, 0.9887], ["O", 0.0585, 0.8681, 0.9973], ["Ba", 0.8929, 0.6287, 0.3861], ["Ba", 0.5988, 0.5915, 0.8827], ["O", 0.2708, 0.4516, 0.5066], ["Ba", 0.2661, 0.2896, 0.4065], ["Nb", 0.7281, 0.4126, 0.6677], ["Ba", 0.9696, 0.9767, 0.6266], ["Nb", 0.0627, 0.6964, 0.7427], ["O", 0.6938, 0.7387, 0.4495], ["O", 0.4218, 0.49, 0.8188], ["O", 0.9509, 0.6536, 0.6487], ["O", 0.5974, 0.1526, 0.0252]]}, "run_times": ["r²SCAN and HSE06 on the channel's crystal in our DFT code (8 atoms): 26 s on 16 vCPUs (Intel Xeon).", "melt and quench of the insulator on the channel with PET-MAD, 10 runs (196 atoms): 357 to 986 s each on 16 vCPUs (AMD EPYC, Intel Xeon).", "r²SCAN relaxation of the stack in our DFT code, 10 runs (196 atoms): 131 to 305 s each on 16 vCPUs (Intel Xeon).", "melt, quench and vibrations of the glass with PET-MAD, on its energy's gradient, 6 runs (92 atoms): 3,452 to 3,531 s each on 4 vCPUs (AMD EPYC).", "r²SCAN relaxation of the glass in our DFT code, 6 runs (92 atoms): 336 to 816 s each on 16 vCPUs (AMD EPYC).", "levels of the glass in our DFT code, once with HSE06 and twice with dielectric-dependent PBE0, 6 runs (92 atoms): 296 to 708 s each on 16 vCPUs (AMD EPYC, Intel Xeon)."]}